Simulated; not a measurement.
{"formula": "Ca2Si5N8", "space_group": "Cc", "property": "piezoelectric response", "method": {"name": "r²SCAN, from the Berry phases and stresses of strained cells, the Born charges and the vibrations at Γ, at 0 K", "program": "dft", "known_error": "In our tests of r²SCAN on three crystals like wurtzite, d₃₃ was 2 to 20% from the measured one, and a soft crystal's coefficients, or those whose electrons' and atoms' parts largely cancel, can be much further off."}, "notes": ["The coefficients are the independent ones of one domain, in Voigt's notation, with x along a and y in the plane of a and b. e is for a held strain, and d for a free crystal.", "The remaining notes are on the crystal's structure and ground state.", "The gap in r²SCAN is typically 20 to 30% too narrow, by our tests."], "values": {"largest_longitudinal_e_C_per_m2": 0.3, "largest_longitudinal_d_pC_per_N": 1.2, "largest_shear_d_pC_per_N": 1.2, "size_of_hydrostatic_d_pC_per_N": 1.1, "largest_longitudinal_g_mV_m_per_N": 9.1, "largest_thickness_coupling_k2_percent": 0.3, "largest_shear_thickness_coupling_k2_percent": 0.1, "largest_clamped_film_e31f_C_per_m2": 0.16, "largest_harvesting_figure_GPa": 0.3, "e_C_per_m2": {"e11": -0.03, "e12": -0.06, "e13": -0.06, "e15": -0.05, "e24": 0.0, "e26": 0.08, "e31": -0.07, "e32": -0.17, "e33": -0.27, "e35": -0.06}, "d_pC_per_N": {"d11": 0.0, "d12": -0.1, "d13": -0.2, "d15": -0.5, "d24": 0.1, "d26": 1.0, "d31": 0.3, "d32": -0.3, "d33": -1.0, "d35": -0.8}, "elastic_constants_GPa": {"C11": 328, "C12": 128, "C13": 105, "C22": 322, "C23": 100, "C33": 276, "C44": 109, "C55": 107, "C66": 79.0, "C15": 5.5, "C25": -1.0, "C35": -20.0, "C46": -6.0}}, "structure": {"cell": {"a": 14.338, "b": 5.599, "c": 9.679, "beta": 111.99}, "sites": [["Ca", "4a", 0, 0.2361, 0], ["Ca", "4a", 0.1093, 0.2464, 0.6957], ["Si", "4a", 0.0571, 0.1941, 0.3511], ["Si", "4a", 0.2538, 0.0034, 0.061], ["Si", "4a", 0.2552, 0.2904, 0.3159], ["Si", "4a", 0.3549, 0.4977, 0.124], ["Si", "4a", 0.3618, 0.208, 0.866], ["N", "4a", 0.1283, 0.0098, 0.4944], ["N", "4a", 0.1306, 0.3437, 0.271], ["N", "4a", 0.2949, 0.258, 0.1677], ["N", "4a", 0.295, 0.017, 0.4138], ["N", "4a", 0.3027, 0.2476, 0.6737], ["N", "4a", 0.3331, 0.4859, 0.9329], ["N", "4a", 0.4803, 0.4968, 0.7155], ["N", "4a", 0.4861, 0.1395, 0.9275]], "relaxed_in": "r²SCAN", "starting_structure": "a calculated one from the Materials Project"}, "ground_state": {"method": "r²SCAN", "program": "dft", "energy_above_hull_meV_per_atom": 0, "magnetic_order": "none"}, "notes_on_the_results": {"notes": ["The longitudinal e is largest in size along (x, y, z) = (0.30, 0.00, 0.96), at −0.30 C/m². Of that, +0.11 comes from the electrons with the atoms held, and −0.41 from the atoms' shifts, to which the vibration at 112 cm⁻¹ (69% Ca, 17% N and 14% Si, by kinetic energy) gives −0.47.", "A plate's most nearly longitudinal thickness vibration has a coupling k² of up to 0.3%, with the plate's normal along (x, y, z) = (0.30, 0.00, 0.96). Along it, the static permittivity with the cell held is 14.3, and the stiffness against stretching is 263 GPa. A shear thickness vibration's k² is up to 0.1%, with the normal along (x, y, z) = (0.79, 0.00, 0.61). Its motion is along (x, y, z) = (−0.52, 0.00, 0.85), with an e of 0.11 C/m² in size and a stiffness at zero field of 90.1 GPa. The static permittivity along that normal is 12.4.", "In a film that its substrate holds in the plane, the transverse coefficient e₃₁,f, which is the charge on its faces for a stretch in the plane, is up to 0.16 C/m² in size, with the film's normal along (x, y, z) = (0.37, 0.75, 0.55). With that normal, e₃₁,f is −0.16 C/m² for a stretch along (x, y, z) = (−0.40, 0.67, −0.63), against 0.00 for one across that. Of the −0.16, +0.12 comes from the electrons with the atoms held, and −0.28 from the atoms' shifts, to which the vibration at 112 cm⁻¹ (69% Ca, 17% N and 14% Si, by kinetic energy) gives −0.15. The harvesting figure e₃₁,f²/ε is up to 0.3 GPa, with the normal along (x, y, z) = (0.40, 0.78, 0.49), where the film's relative permittivity is 10.8.", "In size, the largest longitudinal d is 1.2 pC/N, along (x, y, z) = (0.29, 0.00, 0.96). The largest voltage coefficient g of a plate with electrodes on its faces, which is d over the free crystal's permittivity, both along its normal, is 9.1 mV m/N, along (x, y, z) = (0.30, 0.00, 0.95). The largest shear coefficient of any cut is 1.2 pC/N in size, with the field along (x, y, z) = (0.81, 0.00, 0.58), and the shear in a plane that contains the field. The hydrostatic coefficient, which is the polarisation that an equal pressure on all sides gives, is 1.1 pC/N in size."]}, "run_times": {"this_property": ["r²SCAN DFPT Γ-point phonons, permittivity and Born charges with their ground state (30 atoms, 30 k-points, further k-points of its own for the field's response): 92 s on 16 vCPUs (AMD EPYC).", "r²SCAN single point with Berry-phase polarisation, 9 runs (30 atoms, 75 k-points): 47 to 77 s each on 16 vCPUs (AMD EPYC), summing to 8.9 min.", "Together these used 2.8 vCPU-hours."]}}